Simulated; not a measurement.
{"material": "amorphous Sn₀.₆Si₀.₄O₂ on GaN", "family": "amorphous insulators on GaN and silicon carbide", "design": {"channel": "GaN", "host": "Sn", "guest": "Si", "share": 0.4, "nitrogen": 0}, "what": "one periodic stack of amorphous Sn₀.₆Si₀.₄O₂ and GaN(0001), with two interfaces", "formula": "Ga120Sn24H18N120O89Si16", "method": "Quenched from the melt with the learned potential PET-MAD, and partly relaxed in r²SCAN with the channel's inner planes held. The barriers use this stack's line-up, HSE06 edges for the channel, and dielectric-dependent PBE0 edges for the vibrating glass. The channel is two mirrored halves, whose backs are capped with hydrogen and face each other across a gap.", "check_against_measurements": {"summary": "Barriers for holes were compared with 18 photoemission values from three groups, mostly of simple oxides on GaN. A change of insulator within one group's values was 0.63 eV off, against 1.03 eV for predicting no change, but among the metal oxides alone it was hardly better than predicting no change. Barriers for electrons failed the same check (1.6 eV off, no better than no change), and oxynitrides, the interface's own dipole and the other properties are unchecked.", "properties": {"barrier for holes": {"bar": "missed, with an error in a change of 0.63 eV, where 0.5 was allowed and predicting no change gives 1.03", "least_change_taken_as_resolved": "0.65 eV"}}, "failed": {"barrier for electrons": "an error in a change of 1.63 eV, against a bar of 0.50 and 1.60 for predicting no change"}}, "known_limit": "Against 12 measured cases on GaN and SiC, ten of this method's conduction edges were within about 0.8 eV, as often high as low. MgO's was about 3 eV too low, and that of an oxide of Al and Ti 1.5 eV too high. So a change in the barrier for electrons between insulators was no better than predicting none.", "caveats": ["By our own rule, a cell is partly crystallised if its cations' strongest Bragg peak is over half a perfect crystal's. Glassy ones have 0.15 to 0.4 of it, and some lie between.", "The hybrid's gaps of these glasses can miss those of real films by about 2 eV either way. Silica's is 9.9 eV against a measured 8.9 (Afanas'ev and Stesmans, 2000), and MgO's barriers on GaN are 2.3 eV for holes and 0.1 for electrons, against a measured 1.2 and 2.8 (Supardan and colleagues, 2019)."], "quench_ps": 13.8, "partly_crystallised": false, "strongest_bragg_peak_of_the_cations": 0.27, "barriers_ev": {"electrons": -0.0, "holes": 1.631}, "r2scan_gap_at_one_k_point_ev": 1.944, "largest_force_left_ev_angstrom": 0.089, "structure_from_learned_potential": {"lattice_angstrom": [[9.567, 5.524, 0.0], [-9.567, 5.524, 0.0], [0.0, 0.0, 49.045]], "sites_fractional": [["Ga", 0.0008, 0.4963, 0.5667], ["Ga", 0.1688, 0.8368, 0.5745], ["Ga", 0.0057, 0.0081, 0.5735], ["Ga", 0.1706, 0.334, 0.5692], ["Ga", 0.3429, 0.6712, 0.5753], ["Ga", 0.337, 0.1689, 0.5723], ["Ga", 0.5009, 0.5049, 0.574], ["Ga", 0.6699, 0.8361, 0.5724], ["Ga", 0.5072, 0.0058, 0.5717], ["Ga", 0.6656, 0.3326, 0.5736], ["Ga", 0.8355, 0.6692, 0.5711], ["Ga", 0.8377, 0.1749, 0.5707], ["N", 0.1713, 0.6679, 0.5613], ["N", 0.3364, 0.9997, 0.5597], ["N", 0.1699, 0.1647, 0.558], ["N", 0.3354, 0.5053, 0.5592], ["N", 0.5035, 0.8357, 0.5595], ["N", 0.5016, 0.3386, 0.5598], ["N", 0.6672, 0.6681, 0.5587], ["N", 0.8375, 0.0054, 0.5597], ["N", 0.6685, 0.1709, 0.5577], ["N", 0.8351, 0.5008, 0.5595], ["N", 0.0048, 0.8388, 0.5596], ["N", 0.0067, 0.3367, 0.5561], ["Ga", 0.1696, 0.6686, 0.5198], ["Ga", 0.3338, 0.0, 0.5198], ["Ga", 0.1668, 0.1651, 0.5189], ["Ga", 0.3344, 0.5017, 0.5196], ["Ga", 0.5006, 0.8336, 0.5197], ["Ga", 0.5, 0.3344, 0.52], ["Ga", 0.6657, 0.6664, 0.5194], ["Ga", 0.8341, 0.0004, 0.5197], ["Ga", 0.6664, 0.1672, 0.5189], ["Ga", 0.8318, 0.4995, 0.5189], ["Ga", 0.0015, 0.8349, 0.5198], ["Ga", 0.0006, 0.3327, 0.5174], ["N", 0.0, 0.5, 0.5061], ["N", 0.1667, 0.8333, 0.5061], ["N", 0.0, 0.0, 0.5061], ["N", 0.1667, 0.3333, 0.5061], ["N", 0.3333, 0.6667, 0.5061], ["N", 0.3333, 0.1667, 0.5061], ["N", 0.5, 0.5, 0.5061], ["N", 0.6667, 0.8333, 0.5061], ["N", 0.5, 0.0, 0.5061], ["N", 0.6667, 0.3333, 0.5061], ["N", 0.8333, 0.6667, 0.5061], ["N", 0.8333, 0.1667, 0.5061], ["Ga", 0.0, 0.5, 0.4662], ["Ga", 0.1667, 0.8333, 0.4662], ["Ga", 0.0, 0.0, 0.4662], ["Ga", 0.1667, 0.3333, 0.4662], ["Ga", 0.3333, 0.6667, 0.4662], ["Ga", 0.3333, 0.1667, 0.4662], ["Ga", 0.5, 0.5, 0.4662], ["Ga", 0.6667, 0.8333, 0.4662], ["Ga", 0.5, 0.0, 0.4662], ["Ga", 0.6667, 0.3333, 0.4662], ["Ga", 0.8333, 0.6667, 0.4662], ["Ga", 0.8333, 0.1667, 0.4662], ["N", 0.1667, 0.6667, 0.4531], ["N", 0.3333, 1.0, 0.4531], ["N", 0.1667, 0.1667, 0.4531], ["N", 0.3333, 0.5, 0.4531], ["N", 0.5, 0.8333, 0.4531], ["N", 0.5, 0.3333, 0.4531], ["N", 0.6667, 0.6667, 0.4531], ["N", 0.8333, 1.0, 0.4531], ["N", 0.6667, 0.1667, 0.4531], ["N", 0.8333, 0.5, 0.4531], ["N", 0.0, 0.8333, 0.4531], ["N", 1.0, 0.3333, 0.4531], ["Ga", 0.1667, 0.6667, 0.4132], ["Ga", 0.3333, 1.0, 0.4132], ["Ga", 0.1667, 0.1667, 0.4132], ["Ga", 0.3333, 0.5, 0.4132], ["Ga", 0.5, 0.8333, 0.4132], ["Ga", 0.5, 0.3333, 0.4132], ["Ga", 0.6667, 0.6667, 0.4132], ["Ga", 0.8333, 1.0, 0.4132], ["Ga", 0.6667, 0.1667, 0.4132], ["Ga", 0.8333, 0.5, 0.4132], ["Ga", 0.0, 0.8333, 0.4132], ["Ga", 1.0, 0.3333, 0.4132], ["N", 0.0, 0.5, 0.4002], ["N", 0.1667, 0.8333, 0.4002], ["N", 0.0, 0.0, 0.4002], ["N", 0.1667, 0.3333, 0.4002], ["N", 0.3333, 0.6667, 0.4002], ["N", 0.3333, 0.1667, 0.4002], ["N", 0.5, 0.5, 0.4002], ["N", 0.6667, 0.8333, 0.4002], ["N", 0.5, 0.0, 0.4002], ["N", 0.6667, 0.3333, 0.4002], ["N", 0.8333, 0.6667, 0.4002], ["N", 0.8333, 0.1667, 0.4002], ["Ga", 0.0, 0.5, 0.3603], ["Ga", 0.1667, 0.8333, 0.3603], ["Ga", 0.0, 0.0, 0.3603], ["Ga", 0.1667, 0.3333, 0.3603], ["Ga", 0.3333, 0.6667, 0.3603], ["Ga", 0.3333, 0.1667, 0.3603], ["Ga", 0.5, 0.5, 0.3603], ["Ga", 0.6667, 0.8333, 0.3603], ["Ga", 0.5, 0.0, 0.3603], ["Ga", 0.6667, 0.3333, 0.3603], ["Ga", 0.8333, 0.6667, 0.3603], ["Ga", 0.8333, 0.1667, 0.3603], ["N", 0.1667, 0.6667, 0.3472], ["N", 0.3333, 1.0, 0.3472], ["N", 0.1667, 0.1667, 0.3472], ["N", 0.3333, 0.5, 0.3472], ["N", 0.5, 0.8333, 0.3472], ["N", 0.5, 0.3333, 0.3472], ["N", 0.6667, 0.6667, 0.3472], ["N", 0.8333, 1.0, 0.3472], ["N", 0.6667, 0.1667, 0.3472], ["N", 0.8333, 0.5, 0.3472], ["N", 0.0, 0.8333, 0.3472], ["N", 1.0, 0.3333, 0.3472], ["H", 0.3333, 1.0, 0.3264], ["H", 0.1667, 0.1667, 0.3264], ["H", 0.3333, 0.5, 0.3264], ["H", 0.5, 0.8333, 0.3264], ["H", 0.6667, 0.6667, 0.3264], ["H", 0.6667, 0.1667, 0.3264], ["H", 0.8333, 0.5, 0.3264], ["H", 0.0, 0.8333, 0.3264], ["H", 1.0, 0.3333, 0.3264], ["Ga", 0.9988, 0.4987, 0.0063], ["Ga", 0.1669, 0.8345, 0.9991], ["Ga", 0.9974, 0.9942, 0.0023], ["Ga", 0.1594, 0.3238, 0.9993], ["Ga", 0.3372, 0.6688, 0.9986], ["Ga", 0.3315, 0.1617, 0.9983], ["Ga", 0.4943, 0.4931, 0.9992], ["Ga", 0.6624, 0.829, 1.0], ["Ga", 0.5022, 0.9985, 0.0016], ["Ga", 0.6637, 0.3298, 0.9994], ["Ga", 0.8294, 0.6651, 0.0001], ["Ga", 0.8318, 0.1604, 0.9971], ["N", 0.1678, 0.6659, 0.0123], ["N", 0.3341, 0.999, 0.0131], ["N", 0.1653, 0.162, 0.0136], ["N", 0.3269, 0.4947, 0.0114], ["N", 0.4995, 0.8295, 0.0148], ["N", 0.4962, 0.3285, 0.013], ["N", 0.6598, 0.6608, 0.013], ["N", 0.829, 0.9946, 0.0133], ["N", 0.672, 0.1685, 0.0128], ["N", 0.8323, 0.5001, 0.0133], ["N", 0.997, 0.8273, 0.0137], ["N", 0.9974, 0.3305, 0.0128], ["Ga", 0.1691, 0.6686, 0.0529], ["Ga", 0.3338, 0.0007, 0.0526], ["Ga", 0.1675, 0.1662, 0.0529], ["Ga", 0.3327, 0.4996, 0.0518], ["Ga", 0.5004, 0.8329, 0.0533], ["Ga", 0.499, 0.3323, 0.0524], ["Ga", 0.6652, 0.6661, 0.0526], ["Ga", 0.832, 0.9992, 0.0527], ["Ga", 0.6683, 0.1673, 0.0523], ["Ga", 0.8316, 0.5001, 0.0534], ["Ga", 0.9997, 0.8323, 0.053], ["Ga", 0.9995, 0.3308, 0.0531], ["N", 0.0, 0.5, 0.066], ["N", 0.1667, 0.8333, 0.066], ["N", 0.0, 0.0, 0.066], ["N", 0.1667, 0.3333, 0.066], ["N", 0.3333, 0.6667, 0.066], ["N", 0.3333, 0.1667, 0.066], ["N", 0.5, 0.5, 0.066], ["N", 0.6667, 0.8333, 0.066], ["N", 0.5, 0.0, 0.066], ["N", 0.6667, 0.3333, 0.066], ["N", 0.8333, 0.6667, 0.066], ["N", 0.8333, 0.1667, 0.066], ["Ga", 0.0, 0.5, 0.1059], ["Ga", 0.1667, 0.8333, 0.1059], ["Ga", 0.0, 0.0, 0.1059], ["Ga", 0.1667, 0.3333, 0.1059], ["Ga", 0.3333, 0.6667, 0.1059], ["Ga", 0.3333, 0.1667, 0.1059], ["Ga", 0.5, 0.5, 0.1059], ["Ga", 0.6667, 0.8333, 0.1059], ["Ga", 0.5, 0.0, 0.1059], ["Ga", 0.6667, 0.3333, 0.1059], ["Ga", 0.8333, 0.6667, 0.1059], ["Ga", 0.8333, 0.1667, 0.1059], ["N", 0.1667, 0.6667, 0.119], ["N", 0.3333, 1.0, 0.119], ["N", 0.1667, 0.1667, 0.119], ["N", 0.3333, 0.5, 0.119], ["N", 0.5, 0.8333, 0.119], ["N", 0.5, 0.3333, 0.119], ["N", 0.6667, 0.6667, 0.119], ["N", 0.8333, 1.0, 0.119], ["N", 0.6667, 0.1667, 0.119], ["N", 0.8333, 0.5, 0.119], ["N", 0.0, 0.8333, 0.119], ["N", 1.0, 0.3333, 0.119], ["Ga", 0.1667, 0.6667, 0.1589], ["Ga", 0.3333, 1.0, 0.1589], ["Ga", 0.1667, 0.1667, 0.1589], ["Ga", 0.3333, 0.5, 0.1589], ["Ga", 0.5, 0.8333, 0.1589], ["Ga", 0.5, 0.3333, 0.1589], ["Ga", 0.6667, 0.6667, 0.1589], ["Ga", 0.8333, 1.0, 0.1589], ["Ga", 0.6667, 0.1667, 0.1589], ["Ga", 0.8333, 0.5, 0.1589], ["Ga", 0.0, 0.8333, 0.1589], ["Ga", 1.0, 0.3333, 0.1589], ["N", 0.0, 0.5, 0.1719], ["N", 0.1667, 0.8333, 0.1719], ["N", 0.0, 0.0, 0.1719], ["N", 0.1667, 0.3333, 0.1719], ["N", 0.3333, 0.6667, 0.1719], ["N", 0.3333, 0.1667, 0.1719], ["N", 0.5, 0.5, 0.1719], ["N", 0.6667, 0.8333, 0.1719], ["N", 0.5, 0.0, 0.1719], ["N", 0.6667, 0.3333, 0.1719], ["N", 0.8333, 0.6667, 0.1719], ["N", 0.8333, 0.1667, 0.1719], ["Ga", 0.0, 0.5, 0.2118], ["Ga", 0.1667, 0.8333, 0.2118], ["Ga", 0.0, 0.0, 0.2118], ["Ga", 0.1667, 0.3333, 0.2118], ["Ga", 0.3333, 0.6667, 0.2118], ["Ga", 0.3333, 0.1667, 0.2118], ["Ga", 0.5, 0.5, 0.2118], ["Ga", 0.6667, 0.8333, 0.2118], ["Ga", 0.5, 0.0, 0.2118], ["Ga", 0.6667, 0.3333, 0.2118], ["Ga", 0.8333, 0.6667, 0.2118], ["Ga", 0.8333, 0.1667, 0.2118], ["N", 0.1667, 0.6667, 0.2249], ["N", 0.3333, 1.0, 0.2249], ["N", 0.1667, 0.1667, 0.2249], ["N", 0.3333, 0.5, 0.2249], ["N", 0.5, 0.8333, 0.2249], ["N", 0.5, 0.3333, 0.2249], ["N", 0.6667, 0.6667, 0.2249], ["N", 0.8333, 1.0, 0.2249], ["N", 0.6667, 0.1667, 0.2249], ["N", 0.8333, 0.5, 0.2249], ["N", 0.0, 0.8333, 0.2249], ["N", 1.0, 0.3333, 0.2249], ["H", 0.3333, 1.0, 0.2457], ["H", 0.1667, 0.1667, 0.2457], ["H", 0.3333, 0.5, 0.2457], ["H", 0.5, 0.8333, 0.2457], ["H", 0.6667, 0.6667, 0.2457], ["H", 0.6667, 0.1667, 0.2457], ["H", 0.8333, 0.5, 0.2457], ["H", 0.0, 0.8333, 0.2457], ["H", 1.0, 0.3333, 0.2457], ["O", 0.8576, 0.2902, 0.8877], ["Sn", 0.8639, 0.6685, 0.6774], ["Sn", 0.493, 0.8776, 0.6371], ["O", 0.0095, 0.0466, 0.7439], ["Sn", 0.7257, 0.2253, 0.6297], ["Si", 0.9905, 0.1164, 0.9461], ["O", 0.5443, 0.3919, 0.6999], ["O", 0.2081, 0.2205, 0.6504], ["O", 0.4288, 0.2572, 0.7818], ["Si", 0.7142, 0.2898, 0.8943], ["Sn", 0.9178, 0.3944, 0.7942], ["O", 0.5958, 0.1493, 0.7116], ["O", 0.6492, 0.8239, 0.9606], ["O", 0.4991, 0.6696, 0.7701], ["O", 0.7056, 0.6462, 0.9139], ["O", 0.1248, 0.8345, 0.7758], ["O", 0.3249, 0.8587, 0.6546], ["O", 0.1383, 0.2805, 0.604], ["O", 0.1351, 0.1323, 0.9243], ["Sn", 0.6513, 0.4779, 0.9404], ["Si", 0.4737, 0.9931, 0.9037], ["O", 0.9616, 0.8421, 0.8135], ["Sn", 0.7085, 0.0686, 0.697], ["Si", 0.1431, 0.3168, 0.6351], ["O", 0.376, 0.7088, 0.9627], ["O", 0.8558, 0.8308, 0.6528], ["O", 0.0422, 0.7197, 0.659], ["O", 0.4743, 0.3354, 0.8375], ["O", 0.8888, 0.0145, 0.8395], ["O", 0.1279, 0.1223, 0.7976], ["Sn", 0.9484, 0.2123, 0.7455], ["O", 0.6679, 0.4223, 0.7522], ["O", 0.8221, 0.8072, 0.7635], ["O", 0.9844, 0.8045, 0.9186], ["Si", 0.2739, 0.5167, 0.8882], ["O", 0.8794, 0.2653, 0.704], ["Sn", 0.3116, 0.6136, 0.7871], ["O", 0.1183, 0.4204, 0.8752], ["O", 0.5387, 0.9903, 0.9664], ["O", 0.3269, 0.9833, 0.9119], ["Sn", 0.9975, 0.0442, 0.6563], ["O", 0.5078, 0.7182, 0.6561], ["O", 0.3963, 0.5985, 0.7042], ["O", 0.8885, 0.3575, 0.7544], ["Si", 0.9722, 0.4068, 0.8672], ["O", 0.2979, 0.6733, 0.8855], ["O", 0.445, 0.4785, 0.6597], ["Si", 0.8645, 0.8583, 0.8377], ["O", 0.4756, 0.9639, 0.8712], ["O", 0.0966, 0.5069, 0.6889], ["O", 0.6611, 0.059, 0.6556], ["O", 0.4609, 0.2497, 0.6548], ["O", 0.6025, 0.1524, 0.9102], ["O", 0.7014, 0.5214, 0.6581], ["O", 0.4796, 0.4638, 0.9613], ["Sn", 0.8394, 0.8874, 0.7224], ["Sn", 0.6621, 0.6989, 0.7887], ["O", 0.1612, 0.8343, 0.9629], ["Sn", 0.6955, 0.4275, 0.8333], ["O", 0.7705, 0.0294, 0.7348], ["O", 0.8703, 0.2548, 0.6038], ["O", 0.5068, 0.8811, 0.9196], ["Si", 0.3102, 0.1571, 0.6404], ["Si", 0.5941, 0.3628, 0.7804], ["O", 0.4025, 0.7431, 0.8185], ["O", 0.8535, 0.3664, 0.6568], ["O", 0.1907, 0.9966, 0.6525], ["Si", 0.5314, 0.726, 0.6914], ["O", 0.2597, 0.4212, 0.7972], ["O", 0.9897, 0.9808, 0.9645], ["O", 0.1991, 0.2557, 0.8435], ["Si", 0.9312, 0.4074, 0.6855], ["O", 0.1131, 0.5706, 0.801], ["Sn", 0.494, 0.4172, 0.8747], ["O", 0.1422, 0.3348, 0.7344], ["Si", 0.8276, 0.82, 0.6196], ["Si", 0.4149, 0.5671, 0.635], ["O", 0.5542, 0.024, 0.6084], ["Sn", 0.3458, 0.7908, 0.8526], ["Sn", 0.8194, 0.8209, 0.9371], ["O", 0.6484, 0.3249, 0.6101], ["O", 0.627, 0.5052, 0.7983], ["Sn", 0.0227, 0.1956, 0.8244], ["O", 0.2805, 0.4582, 0.9178], ["O", 0.8815, 0.5443, 0.8136], ["O", 0.9054, 0.8104, 0.8653], ["O", 0.6793, 0.3504, 0.9633], ["O", 0.2415, 0.4806, 0.6402], ["O", 0.7623, 0.4424, 0.9103], ["O", 0.6957, 0.8369, 0.6103], ["Sn", 0.8684, 0.6503, 0.8887], ["O", 0.396, 0.6985, 0.6126], ["O", 0.3952, 0.517, 0.8691], ["Sn", 0.0703, 0.7274, 0.8105], ["O", 0.7932, 0.6603, 0.9632], ["O", 0.1678, 0.8211, 0.6111], ["O", 0.139, 0.2767, 0.9624], ["O", 0.8324, 0.689, 0.6077], ["O", 0.6437, 0.297, 0.8656], ["O", 0.318, 0.1429, 0.6087], ["Sn", 0.6747, 0.346, 0.7173], ["Sn", 0.3168, 0.2892, 0.8099], ["O", 0.9445, 0.7993, 0.7078], ["O", 0.9386, 0.2183, 0.7897], ["O", 0.8736, 0.0077, 0.9232], ["O", 0.6922, 0.5525, 0.8628], ["O", 0.3174, 0.1551, 0.9606], ["O", 0.8846, 0.1572, 0.9625], ["O", 0.4742, 0.3519, 0.9129], ["O", 0.9417, 0.3346, 0.8358], ["O", 0.9548, 0.5461, 0.8683], ["O", 0.9923, 0.2217, 0.6498], ["Si", 0.5404, 0.4134, 0.6674], ["O", 0.2422, 0.6409, 0.7518], ["Sn", 0.1783, 0.9707, 0.9357], ["Sn", 0.2144, 0.5243, 0.7204], ["Sn", 0.3062, 0.317, 0.9383], ["O", 0.7051, 0.761, 0.8263], ["O", 0.5463, 0.8764, 0.6964], ["O", 0.9708, 0.9754, 0.6124], ["Sn", 0.0336, 0.9475, 0.7757], ["Si", 0.1778, 0.8393, 0.6437], ["O", 0.6811, 0.3055, 0.8], ["Si", 0.5121, 0.849, 0.9514], ["O", 0.4765, 0.517, 0.6101], ["O", 0.8579, 0.494, 0.7008], ["O", 0.8834, 0.0234, 0.6896], ["O", 0.1863, 0.8129, 0.8423], ["O", 0.6732, 0.7298, 0.7017]]}, "structure_after_r2scan": {"lattice_angstrom": [[9.567, 5.524, 0.0], [-9.567, 5.524, 0.0], [0.0, 0.0, 49.045]], "sites_fractional": [["Ga", 0.0027, 0.5012, 0.5659], ["Ga", 0.1691, 0.8365, 0.5744], ["Ga", 0.0037, 0.0059, 0.5735], ["Ga", 0.1688, 0.3333, 0.5701], ["Ga", 0.3431, 0.6701, 0.5749], ["Ga", 0.3358, 0.1678, 0.5725], ["Ga", 0.4999, 0.5032, 0.5742], ["Ga", 0.6696, 0.8348, 0.5725], ["Ga", 0.5054, 0.0046, 0.5719], ["Ga", 0.6662, 0.3321, 0.5731], ["Ga", 0.8347, 0.6691, 0.571], ["Ga", 0.8344, 0.1683, 0.5711], ["N", 0.1733, 0.6696, 0.5607], ["N", 0.3357, 0.9998, 0.5597], ["N", 0.1686, 0.1649, 0.5585], ["N", 0.3343, 0.5032, 0.5594], ["N", 0.5039, 0.8359, 0.5596], ["N", 0.5013, 0.3373, 0.56], ["N", 0.6655, 0.6665, 0.5588], ["N", 0.8368, 0.0014, 0.5591], ["N", 0.6683, 0.1693, 0.5579], ["N", 0.8349, 0.5017, 0.5592], ["N", 0.005, 0.8383, 0.5597], ["N", 0.0025, 0.3353, 0.5576], ["Ga", 0.1701, 0.6693, 0.5195], ["Ga", 0.3338, 0.0002, 0.5198], ["Ga", 0.1666, 0.1651, 0.5192], ["Ga", 0.3343, 0.5013, 0.5197], ["Ga", 0.5009, 0.8339, 0.5197], ["Ga", 0.4998, 0.3343, 0.52], ["Ga", 0.6654, 0.6663, 0.5194], ["Ga", 0.8339, 0.9997, 0.5195], ["Ga", 0.6664, 0.1669, 0.519], ["Ga", 0.8316, 0.4998, 0.5187], ["Ga", 0.0014, 0.8351, 0.5199], ["Ga", 0.0002, 0.3322, 0.5181], ["N", 0.0, 0.5, 0.5061], ["N", 0.1667, 0.8333, 0.5061], ["N", 0.0, 0.0, 0.5061], ["N", 0.1667, 0.3333, 0.5061], ["N", 0.3333, 0.6667, 0.5061], ["N", 0.3333, 0.1667, 0.5061], ["N", 0.5, 0.5, 0.5061], ["N", 0.6667, 0.8333, 0.5061], ["N", 0.5, 0.0, 0.5061], ["N", 0.6667, 0.3333, 0.5061], ["N", 0.8333, 0.6667, 0.5061], ["N", 0.8333, 0.1667, 0.5061], ["Ga", 0.0, 0.5, 0.4662], ["Ga", 0.1667, 0.8333, 0.4662], ["Ga", 0.0, 0.0, 0.4662], ["Ga", 0.1667, 0.3333, 0.4662], ["Ga", 0.3333, 0.6667, 0.4662], ["Ga", 0.3333, 0.1667, 0.4662], ["Ga", 0.5, 0.5, 0.4662], ["Ga", 0.6667, 0.8333, 0.4662], ["Ga", 0.5, 0.0, 0.4662], ["Ga", 0.6667, 0.3333, 0.4662], ["Ga", 0.8333, 0.6667, 0.4662], ["Ga", 0.8333, 0.1667, 0.4662], ["N", 0.1667, 0.6667, 0.4531], ["N", 0.3333, 1.0, 0.4531], ["N", 0.1667, 0.1667, 0.4531], ["N", 0.3333, 0.5, 0.4531], ["N", 0.5, 0.8333, 0.4531], ["N", 0.5, 0.3333, 0.4531], ["N", 0.6667, 0.6667, 0.4531], ["N", 0.8333, 1.0, 0.4531], ["N", 0.6667, 0.1667, 0.4531], ["N", 0.8333, 0.5, 0.4531], ["N", 0.0, 0.8333, 0.4531], ["N", 1.0, 0.3333, 0.4531], ["Ga", 0.1667, 0.6667, 0.4132], ["Ga", 0.3333, 1.0, 0.4132], ["Ga", 0.1667, 0.1667, 0.4132], ["Ga", 0.3333, 0.5, 0.4132], ["Ga", 0.5, 0.8333, 0.4132], ["Ga", 0.5, 0.3333, 0.4132], ["Ga", 0.6667, 0.6667, 0.4132], ["Ga", 0.8333, 1.0, 0.4132], ["Ga", 0.6667, 0.1667, 0.4132], ["Ga", 0.8333, 0.5, 0.4132], ["Ga", 0.0, 0.8333, 0.4132], ["Ga", 1.0, 0.3333, 0.4132], ["N", 0.0, 0.5, 0.4002], ["N", 0.1667, 0.8333, 0.4002], ["N", 0.0, 0.0, 0.4002], ["N", 0.1667, 0.3333, 0.4002], ["N", 0.3333, 0.6667, 0.4002], ["N", 0.3333, 0.1667, 0.4002], ["N", 0.5, 0.5, 0.4002], ["N", 0.6667, 0.8333, 0.4002], ["N", 0.5, 0.0, 0.4002], ["N", 0.6667, 0.3333, 0.4002], ["N", 0.8333, 0.6667, 0.4002], ["N", 0.8333, 0.1667, 0.4002], ["Ga", 0.0, 0.5, 0.3603], ["Ga", 0.1667, 0.8333, 0.3603], ["Ga", 0.0, 0.0, 0.3603], ["Ga", 0.1667, 0.3333, 0.3603], ["Ga", 0.3333, 0.6667, 0.3603], ["Ga", 0.3333, 0.1667, 0.3603], ["Ga", 0.5, 0.5, 0.3603], ["Ga", 0.6667, 0.8333, 0.3603], ["Ga", 0.5, 0.0, 0.3603], ["Ga", 0.6667, 0.3333, 0.3603], ["Ga", 0.8333, 0.6667, 0.3603], ["Ga", 0.8333, 0.1667, 0.3603], ["N", 0.1667, 0.6667, 0.3472], ["N", 0.3333, 1.0, 0.3472], ["N", 0.1667, 0.1667, 0.3472], ["N", 0.3333, 0.5, 0.3472], ["N", 0.5, 0.8333, 0.3472], ["N", 0.5, 0.3333, 0.3472], ["N", 0.6667, 0.6667, 0.3472], ["N", 0.8333, 1.0, 0.3472], ["N", 0.6667, 0.1667, 0.3472], ["N", 0.8333, 0.5, 0.3472], ["N", 0.0, 0.8333, 0.3472], ["N", 1.0, 0.3333, 0.3472], ["H", 0.3333, 1.0, 0.3264], ["H", 0.1667, 0.1667, 0.3264], ["H", 0.3333, 0.5, 0.3264], ["H", 0.5, 0.8333, 0.3264], ["H", 0.6667, 0.6667, 0.3264], ["H", 0.6667, 0.1667, 0.3264], ["H", 0.8333, 0.5, 0.3264], ["H", 0.0, 0.8333, 0.3264], ["H", 1.0, 0.3333, 0.3264], ["Ga", 0.9986, 0.5002, 0.0062], ["Ga", 0.166, 0.8358, 0.9989], ["Ga", 0.9969, 0.9956, 0.0023], ["Ga", 0.159, 0.3259, 0.9994], ["Ga", 0.3368, 0.6705, 0.9983], ["Ga", 0.3309, 0.1634, 0.9982], ["Ga", 0.4932, 0.4944, 0.9992], ["Ga", 0.6615, 0.8307, 0.9999], ["Ga", 0.5014, 0.0003, 0.0015], ["Ga", 0.6633, 0.3314, 0.9991], ["Ga", 0.8285, 0.6664, 0.9998], ["Ga", 0.832, 0.1621, 0.9975], ["N", 0.168, 0.6679, 0.012], ["N", 0.3332, 0.0006, 0.0129], ["N", 0.1649, 0.1638, 0.0133], ["N", 0.3266, 0.4967, 0.0113], ["N", 0.4993, 0.8313, 0.0145], ["N", 0.4957, 0.3299, 0.0128], ["N", 0.6592, 0.6624, 0.0127], ["N", 0.8287, 0.9957, 0.0132], ["N", 0.6714, 0.1699, 0.0125], ["N", 0.8317, 0.5014, 0.013], ["N", 0.9962, 0.8285, 0.0135], ["N", 0.9971, 0.3318, 0.0129], ["Ga", 0.1692, 0.669, 0.0529], ["Ga", 0.3336, 0.001, 0.0526], ["Ga", 0.1675, 0.1665, 0.0529], ["Ga", 0.3326, 0.4999, 0.0519], ["Ga", 0.5004, 0.8331, 0.0533], ["Ga", 0.4988, 0.3324, 0.0524], ["Ga", 0.6651, 0.6664, 0.0526], ["Ga", 0.8319, 0.9992, 0.0528], ["Ga", 0.6681, 0.1674, 0.0523], ["Ga", 0.8313, 0.5002, 0.0534], ["Ga", 0.9995, 0.8324, 0.053], ["Ga", 0.9995, 0.3311, 0.0532], ["N", 0.0, 0.5, 0.066], ["N", 0.1667, 0.8333, 0.066], ["N", 0.0, 0.0, 0.066], ["N", 0.1667, 0.3333, 0.066], ["N", 0.3333, 0.6667, 0.066], ["N", 0.3333, 0.1667, 0.066], ["N", 0.5, 0.5, 0.066], ["N", 0.6667, 0.8333, 0.066], ["N", 0.5, 0.0, 0.066], ["N", 0.6667, 0.3333, 0.066], ["N", 0.8333, 0.6667, 0.066], ["N", 0.8333, 0.1667, 0.066], ["Ga", 0.0, 0.5, 0.1059], ["Ga", 0.1667, 0.8333, 0.1059], ["Ga", 0.0, 0.0, 0.1059], ["Ga", 0.1667, 0.3333, 0.1059], ["Ga", 0.3333, 0.6667, 0.1059], ["Ga", 0.3333, 0.1667, 0.1059], ["Ga", 0.5, 0.5, 0.1059], ["Ga", 0.6667, 0.8333, 0.1059], ["Ga", 0.5, 0.0, 0.1059], ["Ga", 0.6667, 0.3333, 0.1059], ["Ga", 0.8333, 0.6667, 0.1059], ["Ga", 0.8333, 0.1667, 0.1059], ["N", 0.1667, 0.6667, 0.119], ["N", 0.3333, 1.0, 0.119], ["N", 0.1667, 0.1667, 0.119], ["N", 0.3333, 0.5, 0.119], ["N", 0.5, 0.8333, 0.119], ["N", 0.5, 0.3333, 0.119], ["N", 0.6667, 0.6667, 0.119], ["N", 0.8333, 1.0, 0.119], ["N", 0.6667, 0.1667, 0.119], ["N", 0.8333, 0.5, 0.119], ["N", 0.0, 0.8333, 0.119], ["N", 1.0, 0.3333, 0.119], ["Ga", 0.1667, 0.6667, 0.1589], ["Ga", 0.3333, 1.0, 0.1589], ["Ga", 0.1667, 0.1667, 0.1589], ["Ga", 0.3333, 0.5, 0.1589], ["Ga", 0.5, 0.8333, 0.1589], ["Ga", 0.5, 0.3333, 0.1589], ["Ga", 0.6667, 0.6667, 0.1589], ["Ga", 0.8333, 1.0, 0.1589], ["Ga", 0.6667, 0.1667, 0.1589], ["Ga", 0.8333, 0.5, 0.1589], ["Ga", 0.0, 0.8333, 0.1589], ["Ga", 1.0, 0.3333, 0.1589], ["N", 0.0, 0.5, 0.1719], ["N", 0.1667, 0.8333, 0.1719], ["N", 0.0, 0.0, 0.1719], ["N", 0.1667, 0.3333, 0.1719], ["N", 0.3333, 0.6667, 0.1719], ["N", 0.3333, 0.1667, 0.1719], ["N", 0.5, 0.5, 0.1719], ["N", 0.6667, 0.8333, 0.1719], ["N", 0.5, 0.0, 0.1719], ["N", 0.6667, 0.3333, 0.1719], ["N", 0.8333, 0.6667, 0.1719], ["N", 0.8333, 0.1667, 0.1719], ["Ga", 0.0, 0.5, 0.2118], ["Ga", 0.1667, 0.8333, 0.2118], ["Ga", 0.0, 0.0, 0.2118], ["Ga", 0.1667, 0.3333, 0.2118], ["Ga", 0.3333, 0.6667, 0.2118], ["Ga", 0.3333, 0.1667, 0.2118], ["Ga", 0.5, 0.5, 0.2118], ["Ga", 0.6667, 0.8333, 0.2118], ["Ga", 0.5, 0.0, 0.2118], ["Ga", 0.6667, 0.3333, 0.2118], ["Ga", 0.8333, 0.6667, 0.2118], ["Ga", 0.8333, 0.1667, 0.2118], ["N", 0.1667, 0.6667, 0.2249], ["N", 0.3333, 1.0, 0.2249], ["N", 0.1667, 0.1667, 0.2249], ["N", 0.3333, 0.5, 0.2249], ["N", 0.5, 0.8333, 0.2249], ["N", 0.5, 0.3333, 0.2249], ["N", 0.6667, 0.6667, 0.2249], ["N", 0.8333, 1.0, 0.2249], ["N", 0.6667, 0.1667, 0.2249], ["N", 0.8333, 0.5, 0.2249], ["N", 0.0, 0.8333, 0.2249], ["N", 1.0, 0.3333, 0.2249], ["H", 0.3333, 1.0, 0.2457], ["H", 0.1667, 0.1667, 0.2457], ["H", 0.3333, 0.5, 0.2457], ["H", 0.5, 0.8333, 0.2457], ["H", 0.6667, 0.6667, 0.2457], ["H", 0.6667, 0.1667, 0.2457], ["H", 0.8333, 0.5, 0.2457], ["H", 0.0, 0.8333, 0.2457], ["H", 1.0, 0.3333, 0.2457], ["O", 0.862, 0.3033, 0.8899], ["Sn", 0.8651, 0.6613, 0.6779], ["Sn", 0.4877, 0.8654, 0.6362], ["O", 0.9936, 0.0401, 0.7445], ["Sn", 0.7175, 0.2073, 0.6296], ["Si", 0.9869, 0.1181, 0.946], ["O", 0.5639, 0.3885, 0.7003], ["O", 0.2088, 0.2132, 0.6509], ["O", 0.4012, 0.247, 0.7863], ["Si", 0.711, 0.293, 0.8936], ["Sn", 0.8832, 0.3868, 0.7937], ["O", 0.5892, 0.1453, 0.7133], ["O", 0.6473, 0.829, 0.9603], ["O", 0.4703, 0.6503, 0.7727], ["O", 0.6957, 0.6499, 0.9137], ["O", 0.1029, 0.8315, 0.7768], ["O", 0.3213, 0.8442, 0.6546], ["O", 0.1413, 0.2883, 0.6053], ["O", 0.1317, 0.1357, 0.9241], ["Sn", 0.6465, 0.481, 0.9402], ["Si", 0.4679, 0.9957, 0.9034], ["O", 0.9388, 0.8384, 0.8145], ["Sn", 0.6879, 0.0546, 0.6977], ["Si", 0.1494, 0.3158, 0.6369], ["O", 0.3748, 0.7092, 0.9621], ["O", 0.855, 0.8282, 0.6531], ["O", 0.0415, 0.7152, 0.659], ["O", 0.4546, 0.3384, 0.8426], ["O", 0.8647, 0.016, 0.837], ["O", 0.106, 0.1227, 0.7983], ["Sn", 0.9247, 0.2032, 0.7452], ["O", 0.6293, 0.4104, 0.7533], ["O", 0.8003, 0.8005, 0.7646], ["O", 0.9787, 0.8071, 0.9181], ["Si", 0.2615, 0.5299, 0.8876], ["O", 0.8691, 0.2519, 0.7046], ["Sn", 0.2821, 0.6002, 0.7883], ["O", 0.1136, 0.4348, 0.8721], ["O", 0.5294, 0.9907, 0.9658], ["O", 0.3205, 0.9843, 0.9118], ["Sn", 0.9898, 0.0425, 0.6566], ["O", 0.5054, 0.7097, 0.6568], ["O", 0.3837, 0.5822, 0.7043], ["O", 0.8415, 0.3404, 0.7533], ["Si", 0.9615, 0.4134, 0.8667], ["O", 0.2757, 0.683, 0.8876], ["O", 0.4534, 0.4715, 0.661], ["Si", 0.8428, 0.8607, 0.8382], ["O", 0.4639, 0.9651, 0.8707], ["O", 0.0897, 0.4894, 0.6883], ["O", 0.6502, 0.0427, 0.6564], ["O", 0.4653, 0.2434, 0.6551], ["O", 0.5965, 0.1555, 0.9091], ["O", 0.7075, 0.5193, 0.6571], ["O", 0.4747, 0.4664, 0.9611], ["Sn", 0.8276, 0.8789, 0.7225], ["Sn", 0.6408, 0.6926, 0.7898], ["O", 0.1572, 0.8372, 0.9626], ["Sn", 0.6712, 0.4216, 0.8344], ["O", 0.7527, 0.0175, 0.7353], ["O", 0.8504, 0.1894, 0.6071], ["O", 0.5047, 0.8853, 0.919], ["Si", 0.3126, 0.1517, 0.6409], ["Si", 0.5646, 0.3545, 0.7821], ["O", 0.3653, 0.7368, 0.8189], ["O", 0.8414, 0.3492, 0.6572], ["O", 0.1966, 0.9914, 0.6525], ["Si", 0.5195, 0.7144, 0.6922], ["O", 0.2292, 0.4117, 0.8026], ["O", 0.9884, 0.9835, 0.9642], ["O", 0.1689, 0.2408, 0.8465], ["Si", 0.9231, 0.3933, 0.6854], ["O", 0.0797, 0.5612, 0.7982], ["Sn", 0.4836, 0.4507, 0.8767], ["O", 0.1212, 0.3361, 0.7387], ["Si", 0.8258, 0.8197, 0.6199], ["Si", 0.4204, 0.5577, 0.6367], ["O", 0.5375, 0.0186, 0.6093], ["Sn", 0.3227, 0.7932, 0.8535], ["Sn", 0.8146, 0.8238, 0.9371], ["O", 0.6667, 0.3269, 0.6097], ["O", 0.5994, 0.497, 0.8003], ["Sn", 0.0042, 0.2018, 0.8242], ["O", 0.2761, 0.4571, 0.9148], ["O", 0.8547, 0.5405, 0.8136], ["O", 0.8837, 0.8172, 0.8664], ["O", 0.6756, 0.354, 0.9628], ["O", 0.2499, 0.4785, 0.6426], ["O", 0.7505, 0.445, 0.909], ["O", 0.6921, 0.8348, 0.6107], ["Sn", 0.8611, 0.6566, 0.8883], ["O", 0.3938, 0.692, 0.6121], ["O", 0.3894, 0.5499, 0.8672], ["Sn", 0.0452, 0.7205, 0.8109], ["O", 0.7902, 0.6631, 0.9627], ["O", 0.1673, 0.8175, 0.611], ["O", 0.1367, 0.2827, 0.962], ["O", 0.8317, 0.6905, 0.6075], ["O", 0.6572, 0.2917, 0.8629], ["O", 0.3219, 0.145, 0.609], ["Sn", 0.6859, 0.3419, 0.722], ["Sn", 0.294, 0.2815, 0.8145], ["O", 0.9328, 0.7884, 0.709], ["O", 0.9166, 0.2211, 0.7888], ["O", 0.8708, 0.0101, 0.9229], ["O", 0.6809, 0.5534, 0.8636], ["O", 0.314, 0.1582, 0.9602], ["O", 0.8822, 0.1591, 0.9626], ["O", 0.4676, 0.36, 0.9123], ["O", 0.9233, 0.3355, 0.8358], ["O", 0.9464, 0.5543, 0.8675], ["O", 0.0002, 0.2271, 0.6524], ["Si", 0.5505, 0.4066, 0.6683], ["O", 0.2307, 0.6371, 0.7518], ["Sn", 0.1738, 0.9742, 0.9359], ["Sn", 0.2043, 0.5186, 0.7208], ["Sn", 0.3017, 0.3201, 0.9381], ["O", 0.6826, 0.7577, 0.8273], ["O", 0.5282, 0.8614, 0.698], ["O", 0.9681, 0.9758, 0.6128], ["Sn", 0.0126, 0.9449, 0.7773], ["Si", 0.1785, 0.8341, 0.6436], ["O", 0.6569, 0.2997, 0.8007], ["Si", 0.5089, 0.8519, 0.951], ["O", 0.4794, 0.5127, 0.6107], ["O", 0.8601, 0.4867, 0.7014], ["O", 0.8725, 0.0146, 0.6898], ["O", 0.1627, 0.8125, 0.8423], ["O", 0.661, 0.7209, 0.7031]]}, "definitions": "The barrier for holes is the channel's valence edge less the insulator's, and that for electrons is the insulator's conduction edge less the channel's. By our own rule, the glass's valence edge passes over one filled level for every 20 anions, which in oxides usually puts it 0.2 to 0.7 eV under the highest, and with nitrogen can put it further. Its conduction edge passes over up to as many empty levels that are spread over fewer than ten atoms.", "run_times": ["r²SCAN and HSE06 on the channel's crystal (4 atoms): 11 s on 16 vCPUs (Intel Xeon).", "melt, quench and vibrations of the glass with PET-MAD, 6 runs (111 atoms): 2,092 to 2,720 s each on 4 vCPUs (AMD EPYC).", "r²SCAN relaxation of the glass in the DFT code, 6 runs (111 atoms): 182 to 500 s each on 16 vCPUs (AMD EPYC, Intel Xeon).", "levels of the glass in the DFT code, once with HSE06 and twice with dielectric-dependent PBE0, 6 runs (111 atoms): 338 to 710 s each on 16 vCPUs (AMD EPYC, Intel Xeon).", "melt and quench of the insulator on the channel with PET-MAD, 10 runs (297 atoms): 666 to 2,923 s each on 16 vCPUs (AMD EPYC, Intel Xeon).", "r²SCAN relaxation of the stack in the DFT code, 10 runs (387 atoms): 395 to 970 s each on 16 vCPUs (AMD EPYC, Intel Xeon)."]}